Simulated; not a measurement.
{"material": "amorphous SiO₂/largely crystalline HfO₂ with an oxide layer of 75% W and 25% Mo", "family": "dipole layers between amorphous silica and largely crystalline hafnia", "design": {"dopant": "W", "codopant": "Mo", "share": 25}, "added_cations_1e14_per_cm2": {"Mo": 1.81, "W": 5.44}, "method": "Learned potentials made this structure. NEP89 quenched the two films, and PET-MAD relaxed them, and then, with every mass set to 25 u, melted the middle of the stack at 5000 K, held it at 3200 K for 4.5 ps, cooled it to 1400 K in 9 ps and then to 100 K, and relaxed it. r²SCAN at 500 eV (PAW, Γ point, dipole correction) then relaxed it for up to 12 steps, towards 0.12 eV/Å. Atoms tagged 0 stayed where the potentials put them, and those tagged 2 moved as one body. The undoped stacks' and crystalline oxides' values were calculated beforehand in the DFT code, with the same PAW files. A threshold shift is the vacuum step of a blank, which is the same stack with a layer of HfO₂, less this stack's.", "check_against_measurements": "This method missed its check: for six elements, differences between mean shifts were 0.32 V off, where 0.25 was allowed and predicting no change gives 0.44. That supports a large change's direction, and not its size. The other quantities are unchecked. No measured shift was compared for Mo. No measured shift was compared for W.", "limits": "There is no silicon channel, gate metal or fixed charge, and the layer was put at the interface by hand. The potentials have no explicit long-range electrostatics. PET-MAD's energies favour large dipoles more than r²SCAN's do, so it probably exaggerates differences between layers. The slab's free faces can set its gap. The melt's height is fixed by an assumed volume for each oxide, which the added thickness mostly repeats.", "note": "This is one small glass. Its step scatters from glass to glass by 0.6 to 1.2 V, depending on the layer, so only the mean of many is a prediction. A state's shares are as the DFT code divides it among the atoms, and another division would give other shares.", "zero_of_the_shifts": "The blank only adds HfO₂ to HfO₂, which should shift nothing, yet its vacuum step lies 0.26 ± 0.05 V from that of the stack with no layer, for an unknown cause. So the zero of these shifts is unsure by about that much, and those from the blank were mostly more negative than the measured ones. This layer's mean shift is negative from the blank and positive from the stack with no layer, so the calculation doesn't show which way it moves a threshold.", "threshold_shift_of_all_cells_V": {"mean": -0.197, "standard_error": 0.074, "cells": 125, "mean_from_the_stack_with_no_layer": 0.069}, "r2SCAN": {"vacuum_step_hafnia_less_silica_eV": 0.067, "slab_gap_eV": 2.047, "highest_filled_state_shares": {"Si": 0.0, "O": 0.93, "Hf": 0.07, "W": 0.0, "Mo": 0.0}, "lowest_empty_state_shares": {"Si": 0.0, "O": 0.4, "Hf": 0.02, "W": 0.17, "Mo": 0.41}, "threshold_shift_V": -1.862, "largest_force_left_eV_per_angstrom": 0.282, "dopants": {"Mo": {"effective_coordination_number": 4.26, "oxygen_bond_angstrom": 1.826, "share_of_its_oxygens_on_Si": 0.11, "share_of_its_oxygens_on_Hf": 0.33}, "W": {"effective_coordination_number": 4.2, "oxygen_bond_angstrom": 1.814, "share_of_its_oxygens_on_Si": 0.21, "share_of_its_oxygens_on_Hf": 0.25}}, "Si_O_Si_bridges": 44, "oxygens_on_one_Si": 7, "O_O_bonds": 0}, "structure_from_the_learned_potentials": {"cell_angstrom": [10.5, 10.5, 31.0], "elements": "Si O O Si O O Si O O O O O O O O O O O Si Si O Si O O O O Si Si O O Si O O Si Si O Si O Si Si O O O O Si Si O O O O O O O Si Si O O O Si Si Si O O Si O O O Si O O O Si O O O O Hf O O O O Hf O O O O Hf O O O O O O Hf O Hf O O Hf O O O O Hf Hf Hf Hf Hf O Hf Hf Hf Hf O Hf Hf Hf O Hf O O O O Hf O Hf O O O O O O O O O O Hf O O Hf O Hf O O W O O O O O W O O O O O W O O O W O O O O W O O O Mo Mo W O O O O", "tags": "00100110100011011001000010011011101100100111100001101101110010010111010111121121111211222212122221221222112121112122112211122111221212221122211211111111111111111111111111111111", "positions_angstrom": [[9.808, 4.388, 6.176], [6.827, 3.411, 7.97], [9.592, 6.642, 12.284], [0.954, 9.727, 6.623], [6.502, 7.398, 5.627], [4.96, 6.944, 10.09], [2.888, 4.434, 9.218], [2.878, 5.903, 8.532], [7.213, 0.717, 11.676], [0.759, 0.532, 5.638], [5.803, 4.938, 6.179], [9.678, 7.114, 7.631], [5.796, 3.474, 13.152], [4.371, 1.011, 11.677], [9.866, 4.404, 7.791], [3.386, 8.561, 9.333], [9.778, 1.041, 12.314], [4.779, 7.23, 7.464], [6.358, 0.833, 6.611], [8.74, 0.24, 11.34], [8.28, 4.0, 5.782], [10.03, 7.358, 6.068], [0.396, 3.266, 5.683], [7.738, 0.859, 7.51], [6.361, 4.104, 10.555], [0.888, 8.255, 5.942], [6.811, 3.658, 6.373], [9.636, 7.831, 11.208], [1.95, 10.306, 11.548], [4.859, 0.7, 7.328], [10.423, 3.442, 8.938], [5.594, 9.564, 10.547], [3.049, 4.207, 13.238], [3.263, 0.778, 7.762], [5.837, 3.261, 9.26], [2.762, 4.741, 10.811], [3.914, 7.117, 8.808], [10.159, 9.804, 7.645], [5.777, 0.653, 10.921], [6.037, 6.415, 6.823], [4.265, 3.652, 8.789], [0.544, 4.412, 12.373], [5.876, 1.689, 9.681], [1.537, 3.619, 8.862], [4.469, 8.422, 10.606], [0.844, 1.93, 6.488], [7.196, 6.24, 7.981], [6.655, 10.052, 5.63], [10.175, 5.834, 5.501], [2.097, 2.349, 11.578], [8.682, 7.447, 9.945], [2.39, 1.992, 7.051], [0.729, 8.104, 10.87], [2.87, 1.036, 11.018], [7.415, 8.677, 6.025], [8.968, 9.19, 11.775], [9.656, 3.066, 10.189], [3.055, 0.976, 9.388], [9.21, 0.554, 8.157], [8.287, 7.394, 8.4], [2.013, 3.908, 11.978], [6.299, 2.237, 5.767], [8.869, 8.301, 5.38], [1.896, 8.712, 11.839], [10.222, 1.77, 7.688], [8.268, 4.437, 12.47], [3.482, 8.29, 11.871], [6.688, 4.401, 12.124], [7.6, 8.695, 7.667], [9.058, 0.373, 9.747], [2.43, 9.941, 7.291], [9.676, 5.153, 12.906], [6.138, 0.299, 22.007], [1.126, 8.784, 15.967], [6.165, 8.029, 21.888], [6.198, 9.063, 25.608], [6.047, 4.266, 20.292], [9.676, 6.889, 19.977], [2.699, 9.065, 25.61], [3.21, 1.538, 16.508], [9.784, 5.466, 21.949], [2.788, 9.581, 20.216], [2.6, 2.852, 21.635], [4.444, 6.66, 23.606], [9.32, 1.665, 18.547], [2.722, 5.525, 21.985], [4.442, 2.662, 25.182], [9.696, 6.624, 25.567], [0.946, 9.384, 23.797], [2.696, 3.811, 25.62], [7.909, 0.126, 20.205], [6.194, 1.369, 25.553], [6.182, 5.524, 21.944], [2.696, 10.5, 24.077], [0.938, 1.414, 23.597], [6.198, 0.0, 24.08], [4.442, 1.409, 23.597], [4.43, 5.552, 20.065], [9.697, 0.004, 24.083], [9.698, 9.067, 25.615], [9.556, 2.871, 21.22], [4.447, 9.382, 23.791], [7.946, 1.413, 23.601], [4.448, 7.916, 25.187], [0.851, 1.783, 21.463], [7.93, 1.667, 21.475], [0.944, 2.662, 25.187], [2.761, 4.358, 20.254], [6.191, 3.811, 25.61], [7.952, 6.778, 21.437], [6.125, 9.439, 20.465], [9.434, 9.196, 20.387], [7.949, 7.916, 25.188], [2.954, 9.741, 18.009], [6.194, 5.251, 24.086], [2.695, 5.251, 24.093], [4.395, 6.952, 21.527], [1.392, 0.867, 19.705], [0.947, 7.918, 25.192], [9.694, 1.372, 25.558], [7.172, 2.514, 19.491], [6.19, 2.829, 21.745], [5.49, 1.916, 17.428], [9.696, 5.254, 24.093], [7.949, 6.662, 23.605], [0.858, 7.051, 21.449], [9.817, 0.331, 21.85], [1.266, 5.704, 19.933], [7.947, 4.136, 23.8], [7.95, 9.385, 23.795], [5.752, 4.513, 18.016], [2.696, 6.623, 25.563], [0.884, 8.79, 20.095], [2.692, 1.369, 25.548], [0.945, 4.138, 23.805], [6.199, 6.62, 25.558], [9.85, 4.864, 19.927], [2.684, 0.295, 21.906], [4.442, 4.133, 23.795], [7.944, 2.665, 25.187], [9.694, 3.813, 25.619], [4.411, 1.675, 21.461], [2.663, 8.067, 21.671], [0.942, 6.665, 23.609], [4.608, 4.922, 13.851], [7.483, 4.867, 15.598], [7.839, 5.146, 20.056], [4.634, 4.143, 15.56], [5.861, 5.762, 12.646], [7.325, 10.493, 17.64], [10.173, 1.109, 14.143], [9.834, 5.264, 14.538], [9.13, 0.025, 14.925], [9.697, 2.761, 14.637], [1.347, 0.676, 14.626], [4.54, 0.32, 20.019], [0.506, 1.941, 18.231], [0.898, 3.278, 19.593], [2.039, 6.309, 15.726], [4.401, 3.012, 19.82], [4.521, 3.513, 17.312], [8.063, 2.548, 16.504], [3.004, 4.086, 17.987], [3.522, 9.184, 15.401], [4.068, 6.552, 14.236], [2.244, 7.839, 14.992], [1.48, 8.115, 13.31], [7.671, 8.205, 19.926], [4.458, 8.33, 19.967], [9.014, 4.253, 15.942], [7.305, 1.665, 17.858], [2.466, 10.442, 16.478], [0.794, 0.404, 17.209], [9.353, 4.834, 17.567], [9.532, 8.158, 22.036], [0.559, 3.05, 16.886]]}, "structure_after_r2SCAN": {"cell_angstrom": [10.5, 10.5, 31.0], "elements": "Si O O Si O O Si O O O O O O O O O O O Si Si O Si O O O O Si Si O O Si O O Si Si O Si O Si Si O O O O Si Si O O O O O O O Si Si O O O Si Si Si O O Si O O O Si O O O Si O O O O Hf O O O O Hf O O O O Hf O O O O O O Hf O Hf O O Hf O O O O Hf Hf Hf Hf Hf O Hf Hf Hf Hf O Hf Hf Hf O Hf O O O O Hf O Hf O O O O O O O O O O Hf O O Hf O Hf O O W O O O O O W O O O O O W O O O W O O O O W O O O Mo Mo W O O O O", "tags": "00100110100011011001000010011011101100100111100001101101110010010111010111121121111211222212122221221222112121112122112211122111221212221122211211111111111111111111111111111111", "positions_angstrom": [[9.808, 4.388, 6.176], [6.827, 3.411, 7.97], [9.605, 6.662, 12.201], [0.954, 9.727, 6.623], [6.502, 7.398, 5.627], [4.929, 6.961, 10.108], [2.888, 4.44, 9.223], [2.878, 5.903, 8.532], [7.163, 0.705, 11.666], [0.759, 0.532, 5.638], [5.803, 4.938, 6.179], [9.678, 7.114, 7.631], [5.812, 3.468, 13.116], [4.33, 1.046, 11.676], [9.866, 4.404, 7.791], [3.362, 8.559, 9.308], [9.685, 1.166, 12.257], [4.779, 7.23, 7.464], [6.358, 0.833, 6.611], [8.694, 0.272, 11.33], [8.28, 4.0, 5.782], [10.03, 7.358, 6.068], [0.396, 3.266, 5.683], [7.738, 0.859, 7.51], [6.353, 4.12, 10.529], [0.888, 8.255, 5.942], [6.811, 3.658, 6.373], [9.622, 7.886, 11.188], [1.893, 10.376, 11.496], [4.859, 0.7, 7.328], [10.436, 3.449, 8.94], [5.522, 9.582, 10.553], [3.054, 4.234, 13.229], [3.263, 0.778, 7.762], [5.834, 3.265, 9.265], [2.73, 4.781, 10.797], [3.914, 7.117, 8.808], [10.159, 9.804, 7.645], [5.726, 0.667, 10.924], [6.037, 6.415, 6.823], [4.265, 3.652, 8.789], [0.533, 4.432, 12.391], [5.853, 1.691, 9.675], [1.544, 3.622, 8.833], [4.407, 8.431, 10.614], [0.844, 1.93, 6.488], [7.196, 6.24, 7.981], [6.655, 10.052, 5.63], [10.175, 5.834, 5.501], [2.075, 2.41, 11.529], [8.653, 7.512, 9.936], [2.39, 1.992, 7.051], [0.702, 8.161, 10.817], [2.839, 1.093, 11.003], [7.415, 8.677, 6.025], [8.974, 9.241, 11.785], [9.649, 3.062, 10.171], [3.056, 0.994, 9.376], [9.21, 0.554, 8.157], [8.287, 7.394, 8.4], [2.02, 3.957, 12.0], [6.299, 2.237, 5.767], [8.869, 8.301, 5.38], [1.827, 8.795, 11.816], [10.222, 1.77, 7.688], [8.273, 4.466, 12.386], [3.398, 8.335, 11.86], [6.675, 4.416, 12.113], [7.6, 8.695, 7.667], [9.03, 0.377, 9.738], [2.43, 9.941, 7.291], [9.65, 5.19, 12.862], [5.748, 1.127, 21.744], [0.824, 9.215, 15.963], [5.703, 8.837, 21.676], [5.741, 9.909, 25.351], [5.701, 5.071, 20.029], [9.264, 7.724, 19.704], [2.243, 9.912, 25.353], [3.153, 2.061, 16.351], [9.315, 6.346, 21.696], [2.365, 10.345, 20.011], [2.212, 3.674, 21.324], [3.988, 7.506, 23.349], [9.187, 1.948, 18.525], [2.271, 6.326, 21.698], [3.986, 3.508, 24.925], [9.239, 7.47, 25.31], [0.489, 10.231, 23.54], [2.239, 4.657, 25.363], [7.286, 1.088, 19.76], [5.737, 2.216, 25.296], [5.731, 6.343, 21.677], [2.24, 11.346, 23.82], [0.482, 2.261, 23.34], [5.741, 0.847, 23.823], [3.985, 2.256, 23.34], [3.991, 6.275, 19.786], [9.241, 0.85, 23.826], [9.241, 9.914, 25.358], [9.195, 3.735, 21.136], [3.99, 10.229, 23.534], [7.49, 2.26, 23.344], [3.991, 8.762, 24.93], [0.458, 2.602, 21.244], [7.512, 2.584, 21.21], [0.487, 3.508, 24.93], [2.306, 5.165, 19.947], [5.734, 4.657, 25.353], [7.528, 7.655, 21.206], [5.637, 10.206, 20.26], [9.021, 10.07, 20.079], [7.492, 8.763, 24.93], [2.61, 10.336, 17.84], [5.738, 6.097, 23.829], [2.238, 6.098, 23.836], [3.95, 7.693, 21.27], [1.267, 1.72, 19.431], [0.49, 8.765, 24.935], [9.238, 2.218, 25.301], [7.104, 3.52, 19.344], [5.734, 3.657, 21.503], [5.321, 2.355, 17.637], [9.24, 6.1, 23.836], [7.493, 7.509, 23.348], [0.389, 7.869, 21.19], [9.32, 1.173, 21.469], [0.802, 6.462, 19.666], [7.49, 4.983, 23.543], [7.494, 10.231, 23.538], [5.366, 5.162, 17.813], [2.24, 7.47, 25.306], [0.445, 9.644, 19.808], [2.235, 2.215, 25.291], [0.489, 4.984, 23.548], [5.743, 7.467, 25.301], [9.363, 5.683, 19.665], [2.199, 1.121, 21.685], [3.985, 4.98, 23.538], [7.488, 3.511, 24.93], [9.237, 4.66, 25.362], [3.995, 2.469, 21.236], [2.212, 8.857, 21.425], [0.486, 7.511, 23.352], [4.627, 4.957, 13.865], [7.229, 5.163, 15.267], [7.387, 6.114, 19.789], [4.562, 4.197, 15.552], [5.872, 5.778, 12.603], [7.17, 10.976, 17.348], [10.006, 1.348, 14.082], [9.744, 5.446, 14.477], [9.043, 0.191, 14.854], [9.394, 2.941, 14.549], [1.266, 1.025, 14.463], [4.074, 1.074, 19.84], [0.246, 2.608, 18.046], [0.39, 4.003, 19.374], [2.095, 6.817, 15.868], [4.081, 3.707, 19.496], [4.233, 3.907, 17.41], [7.855, 3.048, 16.61], [2.588, 4.506, 17.744], [3.29, 9.642, 15.301], [4.106, 6.56, 14.217], [1.998, 8.315, 15.065], [1.336, 8.344, 13.302], [7.255, 9.105, 19.726], [4.032, 9.07, 19.732], [8.727, 4.64, 15.873], [7.121, 2.064, 17.94], [2.292, 11.048, 16.273], [0.639, 1.17, 16.903], [8.914, 5.519, 17.391], [9.118, 9.037, 21.743], [0.072, 3.742, 16.706]]}, "run_times": ["melt and quench of 2 cells with the learned potential PET-MAD, 64 runs (176 atoms): 2,081 to 5,469 s each on 4 vCPUs (AMD EPYC, Intel Xeon).", "r²SCAN relaxation, 127 runs (176 atoms): 154 to 815 s each on 16 vCPUs (AMD EPYC, Intel Xeon).", "HSE06 single point, 4 runs (176 atoms): 682 to 804 s each on 16 vCPUs (AMD EPYC, Intel Xeon)."]}